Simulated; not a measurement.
{"formula": "Mg5TiRh6", "space_group": "Cmmm", "property": "orbital make-up of the electronic states", "method": {"name": "r²SCAN, with Löwdin's projections of the states", "program": "our DFT code", "known_error": "In our tests on 61 crystals, our DFT code and VASP agreed within 0.05 eV on a centre and 1 point on a share nine times in ten, but another choice of orbitals often changes a share by 10 to 60% of itself, and typically moves a centre by 0.1 eV, or by 0.3 for an early metal's d and 0.7 for a metal's p."}, "notes": ["Our DFT code projects the states on free atoms' orbitals, made orthogonal by Löwdin's method, and our own script averages over energy, so counts and shares are approximate.", "A shell's centre is the mean energy of the middle 80% of its filled states, over all its element's atoms, and its marks are the means around their 10% and 90% points. Its count includes its share of the bonds, so a formally empty shell has one too.", "Energies are from the Fermi level, and states are counted down to −12 eV, or −17 for Ti 3d. A shell may have gaps between its marks, so its centre is a mean and needn't be a level. Weight in a distant band can pull a mark far out, and the centre too.", "Densities of states are of both spins, and are converged to about 5%, except beside narrow peaks and in dips. Those at the Fermi level are averaged over about 0.1 eV, so beside a steep edge they take in its tail.", "The rest of the states lies in shells that aren't named, such as most elements' outer s, or in no orbital, as between the atoms. Most metals' empty p shells aren't projected on, so their neighbours' counts and shares take in part of that weight."], "structure": {"cell": {"a": 4.362, "b": 13.04, "c": 6.186}, "sites": [["Mg", "2a", 0, 0, 0], ["Mg", "4i", 0, 0.3328, 0], ["Mg", "4j", 0, 0.3304, 0.5], ["Ti", "2d", 0, 0, 0.5], ["Rh", "4l", 0, 0.5, 0.2587], ["Rh", "8n", 0, 0.1621, 0.255]], "relaxed_in": "r²SCAN", "starting_structure": "a calculated one from the Alexandria database"}, "values": {"filled_shells": {"Ti 3d": {"electrons_per_atom": 2.7, "centre_eV": -2.54, "lower_mark_eV": -4.0, "upper_mark_eV": -0.8}, "Rh 4d": {"electrons_per_atom": 8.7, "centre_eV": -2.11, "lower_mark_eV": -3.7, "upper_mark_eV": -0.8}}, "states_at_the_fermi_level_per_eV_per_atom": 0.41, "mean_states_per_eV_per_atom_in_ranges_from_the_fermi_level": {"−1.5 to 0 eV": 1.17, "−0.3 to 0 eV": 0.45, "0 to 0.3 eV": 0.38, "0 to 1.5 eV": 0.3}, "shares_at_the_fermi_level_percent": {"Rh 4d": 55, "Ti 3d": 8, "the rest": 37}, "states_at_the_fermi_level_per_eV_per_atom_of_its_element": {"Ti 3d": 0.41, "Rh 4d": 0.44}}, "ground_state": {"method": "r²SCAN", "program": "our DFT code", "energy_above_hull_meV_per_atom": 0, "magnetic_order": "none"}, "notes_on_the_results": {"notes": ["Within 1.5 eV of the Fermi level the density of states, per eV and atom and averaged over about 0.1 eV, is highest (1.90) at −1.25 eV. Within 1.5 eV of the Fermi level it is lowest (0.15) at +0.80 eV."]}, "run_times": {"this_property": ["Our DFT code, r²SCAN single point with density of states (12 atoms, 486 k-points, 2,816-point k-mesh for the density of states): 50 s on 16 vCPUs (AMD EPYC)."]}}